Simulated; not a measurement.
{"formula": "Cs4SeS", "space_group": "P4/mmm", "property": "relaxed structure and formation energy", "method": {"name": "r²SCAN+rVV10", "program": "dft"}, "notes": ["A learned potential took the relaxation's first steps, and DFT finished it. No distortion of lower symmetry was looked for, except any that an order of spins or orbitals brings, so the crystal may be unstable against one.", "The hull is built from a list of measured and predicted phases of these elements, in the same method. Most of those were relaxed by a learned potential and then loosely by DFT, which in a few left the potential's cell as it was.", "The formation energy is relative to bcc Cs, trigonal Se and orthorhombic S₈.", "Our list of phases has no other structure of this formula, so none was compared.", "The gap in r²SCAN+rVV10 is typically 20 to 30% too narrow, by our tests."], "values": {"formation_energy_eV_per_atom": -1.281, "energy_above_hull_meV_per_atom": 18, "cohesive_energy_eV_per_atom": 2.76, "band_gap_eV": 2.11, "gap_is_direct": false, "least_direct_gap_eV": 2.12, "density_g_per_cm3": 3.86, "volume_Å3_per_atom": 46.11, "magnetic_order": "none", "dimensions_of_bonding": 3, "is_polar": false, "nearest_neighbours_Å": {"Cs–S": 3.52, "Cs–Se": 3.59}, "neighbours": {"Cs": "2 S at 3.52 Å and 2 Se at 3.59 Å [CsS₂Se₂ tetrahedron]", "Se": "8 Cs at 3.59 Å [SeCs₈ cube]", "S": "8 Cs at 3.52 Å [SCs₈ cube]"}, "shortest_distances_of_other_pairs_Å": {"Cs–Cs": 4.0}, "lowest_mixture_of_other_formulas": [{"formula": "Cs2S", "space_group": "Pnma", "share_of_atoms": 0.5, "formation_energy_eV_per_atom": -1.279, "structure_is_from": "the Materials Project"}, {"formula": "Cs2Se", "space_group": "Pnma", "share_of_atoms": 0.5, "formation_energy_eV_per_atom": -1.319, "structure_is_from": "the Materials Project"}], "energy_above_that_mixture_meV_per_atom": 18}, "structure": {"cell": {"a": 5.797, "c": 8.231}, "sites": [["Cs", "4i", 0, 0.5, 0.2573], ["Se", "1a", 0, 0, 0], ["S", "1d", 0.5, 0.5, 0.5]], "relaxed_in": "r²SCAN+rVV10", "before_relaxation": {"source": "a calculated one from the Open Quantum Materials Database", "space_group": "P4/mmm", "cell": {"a": 5.904, "c": 8.364}, "sites": [["Cs", "4i", 0, 0.5, 0.2556], ["Se", "1a", 0, 0, 0], ["S", "1d", 0.5, 0.5, 0.5]]}}, "notes_on_the_results": {"notes": ["The relaxed crystal is itself among the listed phases, one from OQMD.", "No moments survive from a start with parallel spins.", "The band gap is indirect, from M to Γ. The least direct gap lies at Γ."], "on_the_method": {"known_error": "On compounds with a large volume per atom in our tests, it missed measured formation enthalpies by 0.06 eV per atom and volumes by 1.7% on average. Its competing phases and elements may have used any of our builds. Put on one zero, their energies agreed within 0.13 meV per atom in nine of ten, but about one magnetic run in fifty ended in another state."}}, "run_times": {"relaxation_and_ground_state": ["The learned potential PET-MAD, first guess at the structure, which DFT may not use (6 atoms): 10 s on 4 vCPUs (Intel Xeon).", "r²SCAN+rVV10 single point (6 atoms, 36 k-points, spin-polarised): 5 s on 4 vCPUs (AMD EPYC).", "r²SCAN+rVV10 relaxation (6 atoms, 36 k-points, 5 steps): 9 s on 4 vCPUs (AMD EPYC).", "r²SCAN+rVV10 relaxation (6 atoms, 150 k-points, 2 steps): 5 s on 16 vCPUs (Intel Xeon).", "r²SCAN+rVV10 single point with band energies, 2 runs (6 atoms, 36 k-points): 8 s (bands at 22 k-points) and 14 s (bands at 65 k-points) on 4 vCPUs (Intel Xeon).", "Together these used 4.4 vCPU-minutes."]}}